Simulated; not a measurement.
{"formula": "SiP2", "space_group": "Pa-3", "property": "Seebeck coefficient against doping and temperature", "of": {"carriers": "holes"}, "method": {"name": "Boltzmann equation at a constant relaxation time, on r²SCAN's bands with spin–orbit coupling", "program": "The DFT code and BoltzTraP2 26.3.1", "known_error": "In our tests on six undoped semimetals at 300 K, it had the wrong sign in four, and missed the measured coefficients by 9 to 177 μV/K. In later tests with the DFT code on ScAs and WSi₂, whose bands overlap by over 1 eV, it had the right signs, and missed their small coefficients by up to 7 μV/K. Our only test on a doped crystal whose bands overlap by over 0.1 eV in r²SCAN was Cu₃SbSe₄, which is really a semiconductor, and there it missed measured coefficients by up to 340 μV/K."}, "notes": ["BoltzTraP2 interpolated the bands from 608 k-points that symmetry leaves distinct, and misses further points near the edges by about 3 meV.", "Each mass is that of one parabolic band with as many holes and the same conductivity or Seebeck coefficient. Those are of the holes alone, and count the undoped crystal's own among them.", "While one sign of carrier conducts, the coefficient depends on how the relaxation time changes with energy, and not on its length. The second set of values has scattering in proportion to the density of states, which in doped crystals missed measurements by more, nearly always falling short, and sometimes had the wrong sign. Among undoped semimetals it had the measured sign in CoSi, NbP, NbAs, TaAs and ScAs, but on r²SCAN's bands not in Fe₂VAl.", "Doping only moves the Fermi level in the static crystal's bands, which is crude at 10²¹ per cm³. Phonon drag and polarons are left out, and whether the crystal can be so doped or so heated isn't calculated.", "The remaining notes are on the crystal's structure and ground state.", "A real form can lie above another if it is made at high pressure or temperature. DFT can also misrank two forms, as r²SCAN puts rutile above anatase, and hcp Co above bcc."], "caution": "Some of these results are doubtful; see the notes after them.", "values": {"net_doping_per_cm3": [1e+18, 1e+19, 1e+20, 1e+21], "seebeck_coefficient_microvolt_per_K": {"300 K": [8, 8, 8, 7], "600 K": [13, 13, 14, 14], "900 K": [14, 14, 15, 20]}, "seebeck_coefficient_with_scattering_by_density_of_states_microvolt_per_K": {"300 K": [4, 4, 5, 3], "600 K": [-5, -4, -2, 5], "900 K": [-19, -19, -16, 0]}, "conductivity_over_relaxation_time_1e18_per_ohm_m_s": {"300 K": [160, 160, 160, 180], "600 K": [160, 160, 160, 180], "900 K": [160, 160, 170, 180]}, "undoped_seebeck_coefficient_microvolt_per_K": {"300 K": 8, "600 K": 13, "900 K": 14}, "undoped_seebeck_coefficient_with_scattering_by_density_of_states_microvolt_per_K": {"300 K": 4, "600 K": -5, "900 K": -19}, "undoped_conductivity_over_relaxation_time_1e18_per_ohm_m_s": {"300 K": 160, "600 K": 160, "900 K": 160}, "undoped_carriers_of_each_sign_per_cm3": {"300 K": 7.5e+20, "600 K": 7.7e+20, "900 K": 8.1e+20}, "fermi_level_below_the_valence_band_top_eV": {"300 K": [0.19, 0.19, 0.21, 0.32], "600 K": [0.19, 0.19, 0.2, 0.32], "900 K": [0.19, 0.19, 0.2, 0.31]}, "conductivity_mass_in_electron_masses": {"300 K": [0.27, 0.27, 0.27, 0.3], "600 K": [0.28, 0.28, 0.28, 0.31], "900 K": [0.29, 0.29, 0.3, 0.32]}, "seebeck_mass_in_electron_masses": {"300 K": [1.2, 1.2, 1.2, 0.97], "600 K": [1.2, 1.2, 1.1, 0.99], "900 K": [1.1, 1.1, 1.1, 1.0]}, "highest_power_factor_over_relaxation_time_1e10_W_per_m_K2_s": {"300 K": 1.1, "600 K": 3.8, "900 K": 7.5}, "doping_at_that_power_factor_per_cm3": {"300 K": 3e+20, "600 K": 1e+21, "900 K": 1e+21}, "seebeck_coefficient_at_that_power_factor_microvolt_per_K": {"300 K": 8, "600 K": 14, "900 K": 20}, "overlap_of_these_bands_eV": 0.63}, "structure": {"cell": {"a": 5.725}, "sites": [["Si", "4a", 0, 0, 0], ["P", "8c", 0.3914, 0.3914, 0.3914]], "relaxed_in": "r²SCAN", "starting_structure": "a measured one from the Crystallography Open Database"}, "ground_state": {"method": "r²SCAN", "program": "dft", "energy_above_hull_meV_per_atom": 14, "magnetic_order": "none"}, "notes_on_the_results": {"notes": ["The undoped crystal's own electrons and holes change the coefficient by 10 μV/K or more up to 10²¹ per cm³ at 300 K, up to 10²¹ at 600 K and up to 10²¹ at 900 K, and the second set's often at heavier doping and lower temperature too. Those values hang on the overlap, and on giving electrons and holes the same relaxation time. r²SCAN can close a real gap. HSE06 gives these bands no gap.", "The bands have an overlap of 0.63 eV, against an overlap of 0.62 eV without spin–orbit coupling. A narrow gap or an overlap can change much with the method, and these results with it.", "Within 0.3 eV of their top, the valence bands have maxima at a point near k = (0.38, 0, 0) (6 valleys), at X (3 valleys, 0.02 eV lower) and at Γ (one valley, 0.07 eV lower). Here k is in the reciprocal axes of the conventional cell. Valleys with a barrier of under 15 meV between them count as one.", "If the real crystal has a gap, even HSE06 may leave it too narrow or closed, since the structure was relaxed without one, which can move the bonds that set it.", "The undoped values hang on the overlap, and the coefficient above all on the assumption that electrons and holes have the same relaxation time. At 600 and 900 K the two sets disagree even in its sign, so the bands alone don't settle it.", "The highest power factor is sought among the dopings of 10¹⁷ to 10²¹ per cm³ that give the coefficient the carriers' own sign, and leave the Fermi level within 0.5 eV of the overlap. At 600 and 900 K it is still rising at one of those limits. At 300, 600 and 900 K its coefficient is under 100 μV/K in size, so the carriers' own conduction of heat would leave a poor thermoelectric.", "The remaining notes are on the crystal's structure and ground state.", "The crystal lies 14 meV per atom above another structure of this formula, one from the Materials Project in space group Pbam, whose strongest bonds, judged by their lengths, form layers."]}, "run_times": {"this_property": ["r²SCAN+SOC single point with band energies, 4 runs (12 atoms, 250 k-points): from 10 s (bands at 22 k-points) to 38 s (bands at 258 k-points) on 16 vCPUs (AMD EPYC), summing to 99 s.", "BoltzTraP2, band interpolation and Boltzmann transport (12 atoms, 9 bands, 608 irreducible k-points): 23 s on 4 vCPUs (AMD EPYC).", "BoltzTraP2, band interpolation and search for valleys (12 atoms, 9 bands, 608 irreducible k-points): 19 s on 4 vCPUs (AMD EPYC).", "Together these used 29 vCPU-minutes."]}}